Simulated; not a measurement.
{"formula": "LiTl3V2Cl9", "space_group": "C2/m", "property": "effective masses", "method": {"name": "r²SCAN+U without spin–orbit coupling or phonons, as the bare bands' conductivity masses, averaged over each edge's carriers at 300 K", "program": "The DFT code and BoltzTraP2 26.3.1"}, "notes": ["A carrier's mass is the harmonic mean over directions.", "The distance to the next band is the least at one k-point, among the states within 0.1 eV of the edge.", "The moments are held in their order, which a real crystal may have lost at 300 K. Another order, even of nearly the same energy, can halve or double a heavy mass.", "Values are capped at 50 mₑ. A heavier mass is only rough, and the interpolation's noise can make it far too light.", "These masses can depend strongly on the U, and with the same U two codes differed by a quarter in one of our tests. Real carriers in such a crystal may hop as small polarons, which are left out.", "The remaining notes are on the crystal's structure and ground state.", "In our tests on five chlorides and bromides, the gap in r²SCAN with a U was up to 1.5 eV too narrow.", "r²SCAN+U can choose the wrong magnetic order, or give one to a crystal that really has none.", "With a U, an order of the d orbitals can distort a crystal far more than it really does."], "caution": "Some of these results are doubtful; see the notes after them.", "structure": {"cell": {"a": 12.031, "b": 7.026, "c": 8.573, "beta": 90.64}, "sites": [["Li", "2a", 0, 0, 0], ["Tl", "2c", 0, 0, 0.5], ["Tl", "4i", 0.3319, 0, 0.8537], ["V", "4i", 0.3348, 0, 0.3319], ["Cl", "2d", 0, 0.5, 0.5], ["Cl", "4f", 0.25, 0.25, 0.5], ["Cl", "4i", 0.1701, 0, 0.1748], ["Cl", "8j", 0.0853, 0.2554, 0.8274]], "relaxed_in": "r²SCAN+U (U = 1 eV on V)", "starting_structure": "a calculated one from the Alexandria database"}, "values": {"electron_mass_mₑ": 21, "electron_masses_by_direction_mₑ": {"along c": 9.1, "along a": "over 50", "along b": "over 50"}, "electron_density_of_states_mass_mₑ": 12, "effective_density_of_conduction_states_at_300_K_per_cm3": 1e+21, "distance_to_the_next_conduction_band_of_its_spin_eV": 1.93, "hole_mass_mₑ": 28, "hole_masses_by_direction_mₑ": {"along a": 13, "along b": 46, "along c": "over 50"}, "hole_density_of_states_mass_mₑ": 9.7, "effective_density_of_valence_states_at_300_K_per_cm3": 7.6e+20, "distance_to_the_next_valence_band_of_its_spin_eV": 0.4}, "ground_state": {"method": "r²SCAN+U", "program": "dft", "energy_above_hull_meV_per_atom": 27, "magnetic_order": "antiferromagnetic"}, "notes_on_the_results": {"notes": ["Electrons: 9.09 mₑ along c, 52 along a and 94 along b, with a harmonic mean of 21.4. Their density-of-states mass, with all bands and valleys, is 11.7 mₑ. At the edge's own wavevector, the next band of its spin lies 2.06 eV higher. Among the states within 0.1 eV of the edge, that vertical distance falls to about 1.93 eV.", "Holes: 13.1 mₑ along a, 46.2 along b and 100 along c, with a harmonic mean of 27.8. Their density-of-states mass, with all bands and valleys, is 9.71 mₑ. At the edge's own wavevector, the next band of its spin lies 0.44 eV lower. Among the states within 0.1 eV of the edge, that vertical distance falls to about 0.40 eV.", "The gap of these bands, 0.19 eV, is well under HSE06's, 0.65, but HSE06 can overstate the gaps of such compounds, so either may be the nearer.", "The real crystal may be a metal, without these band edges.", "The magnetic cell is twice as large as the crystal's primitive cell. That folds the bands, so the next band can be the same one, brought from another wavevector.", "The remaining notes are on the crystal's structure and ground state.", "The crystal's relaxation began in space group P-3m1 with 15 atoms in the primitive cell, and didn't keep that symmetry.", "Against the structure on which the magnetic orders were first compared, the lowest one's relaxation strains the crystal by up to 1.3%.", "The ground state's band edges weren't searched for again with spin–orbit coupling, so its gap with that may be too wide."], "on_the_method": {"known_error": "We have no test on magnets or on bands as narrow as its electrons' and holes', whose masses depend strongly on the functional and the U, and whose real carriers often hop as small polarons."}}, "run_times": {"this_property": ["r²SCAN+U single point with band energies, 4 runs (30 atoms, 144 k-points, spin-polarised): from 38 s (bands at 37 k-points) to 4.3 min (bands at 320 k-points) on 16 vCPUs, summing to 13 min.", "BoltzTraP2, band interpolation and Boltzmann transport (30 atoms, 8 bands, 171 irreducible k-points): 2 s on 4 vCPUs (AMD EPYC).", "Together these used 3.4 vCPU-hours."]}}